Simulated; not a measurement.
{"formula": "BaTi2O5", "space_group": "Pnma", "property": "core-level shift in X-ray photoemission", "of": {"line": "Ba 3d", "reference": "barium, in space group 229"}, "method": {"name": "r²SCAN without spin–orbit coupling, with a core electron taken out of one atom in a supercell of 96 atoms, and the valence electrons relaxed (ΔSCF). Our own script subtracts the reference crystal's result", "program": "VASP 6.6.1, with our DFT code and pydefect 0.10.1 for a charged supercell's images", "known_error": "In our tests on 16 lines of oxides with a gap, 11 shifts were 0.4 to 1.5 eV above the measured ones, by 1.1 on average, and the others, which were Ti's and those of the narrow-gap Bi₂O₂Se, were up to 0.8 below them."}, "notes": ["The hole leaves the supercell charged. The screening part includes a correction of +0.42 eV for its periodic images, with the electrons' permittivity of 4.3 to 4.4 that our DFT code gives in r²SCAN.", "Counted from the valence band's top, as the known error's measurements of such crystals are too, a shift tells as much of that top as of the atom's charge. Counted from the Fermi level, as most spectra are, the line would lie higher by up to that top's real distance from the conduction band. The top is r²SCAN's, whose error differs between kinds of state, so a small shift between two crystals with unlike tops may be the functional's.", "A positive shift is a higher binding energy than the reference's. The initial-state part is from the level's depth in the ground state, and the screening part is positive where the hole is screened less well than in the reference. Satellites, vibrations and surfaces are left out.", "The level's depth is from the crystal's own cell, and the screening part from two runs of the supercell with the same settings, with the hole and without. There the hole's atom is a species of its own, and the others may have softer PAW files.", "The reference was calculated at its measured structure.", "The remaining notes are on the crystal's structure and ground state.", "In a wide-gap oxide of Ti, V, Nb, Ta, Mo or W, the gap in r²SCAN is typically 0 to 15% below the measured edge of absorption, by our tests."], "structure": {"cell": {"a": 10.304, "b": 3.919, "c": 10.913}, "sites": [["Ba", "4c", 0.05, 0.25, 0.177], ["Ti", "4c", 0.1468, 0.25, 0.5923], ["Ti", "4c", 0.2662, 0.25, 0.8974], ["O", "4c", 0.0996, 0.25, 0.9246], ["O", "4c", 0.1992, 0.25, 0.417], ["O", "4c", 0.2654, 0.25, 0.7201], ["O", "4c", 0.3258, 0.25, 0.0694], ["O", "4c", 0.4893, 0.25, 0.8508]], "relaxed_in": "r²SCAN", "starting_structure": "a calculated one from the Materials Project"}, "values": {"binding_energy_from_the_valence_band_top_eV": 777.57, "binding_energy_shift_eV": -2.93, "initial_state_part_eV": -4.88, "screening_part_eV": 1.95, "counted_from": "the valence band's top", "reference_counted_from": "the Fermi level"}, "ground_state": {"method": "r²SCAN", "program": "our DFT code", "energy_above_hull_meV_per_atom": 1, "magnetic_order": "none"}, "run_times": {"this_property": ["Our DFT code, r²SCAN DFPT permittivity and Born charges with their ground state (32 atoms, 24 k-points, further k-points of its own for the field's response): 19 s on 16 vCPUs (AMD EPYC).", "pydefect, image-charge correction: 1 s on 4 vCPUs (AMD EPYC).", "Its runs, timed or not, include those on its reference."]}}